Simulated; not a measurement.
{"formula": "SrMg2Pd2", "space_group": "I4/mmm", "property": "plasma frequency and Fermi velocity", "method": {"name": "r²SCAN", "program": "The DFT code and BoltzTraP2 26.3.1", "known_error": "In our tests on 28 metals, its plasma frequencies missed the measured ones by 13% in the median and were mostly too high, most of all in the magnets Fe and FeSn, at 1.7 and 2.6 times the measured."}, "notes": ["BoltzTraP2 interpolated the bands from 1425 irreducible k-points. The sums over the Fermi surface are at 300 K, without spin–orbit coupling. The plasma frequency is Drude's, unscreened. All electrons are taken to have one mean free path λ, which isn't calculated. Correlations that make electrons heavier are left out."], "structure": {"cell": {"a": 4.565, "c": 21.53}, "sites": [["Sr", "4e", 0, 0, 0.134], ["Mg", "4c", 0, 0.5, 0], ["Mg", "4e", 0, 0, 0.3088], ["Pd", "4d", 0, 0.5, 0.25], ["Pd", "4e", 0, 0, 0.4334]], "relaxed_in": "r²SCAN", "starting_structure": "a calculated one from the Alexandria database"}, "values": {"plasma_frequency_eV": 4.75, "rms_fermi_velocity_1e5_m_per_s": 6.52, "resistivity_times_mean_free_path_1e-16_ohm_m2": 15.6, "lowest_plasma_frequency_eV": 4.49, "highest_plasma_frequency_eV": 4.88, "resistivity_times_mean_free_path_along_best_axis_1e-16_ohm_m2": 14.8, "resistivity_times_mean_free_path_along_worst_axis_1e-16_ohm_m2": 17.5}, "ground_state": {"method": "r²SCAN", "program": "dft", "energy_above_hull_meV_per_atom": 73, "magnetic_order": "none"}, "notes_on_the_results": {"notes": ["The plasma frequency is 4.88 eV in the ab plane and 4.49 along c, with a root mean square of 4.75. On their own k-mesh, these sums have 0.46 states per eV and atom at the Fermi level.", "The resistivity times λ is 14.8 × 10⁻¹⁶ Ω m² in the ab plane and 17.5 along c, with a harmonic mean of 15.6."]}, "run_times": {"this_property": ["r²SCAN single point with band energies (10 atoms, 243 k-points, bands at 46 k-points): 27 s on 4 vCPUs (Intel Xeon).", "r²SCAN single point with band energies, 9 runs (10 atoms, 243 k-points): from 5 s (bands at 108 k-points) to 24 s (bands at 712 k-points) on 16 vCPUs, summing to 2.2 min.", "BoltzTraP2, band interpolation and Boltzmann transport, 5 runs (10 atoms, 8 bands): from 9 s (108 irreducible k-points) to 24 s (1,425 irreducible k-points) on 4 vCPUs (Intel Xeon), summing to 73 s.", "Together these used 42 vCPU-minutes."]}}